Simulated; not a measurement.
{"formula": "Ta3C2", "space_group": "P-3m1", "property": "electric field gradients and quadrupole couplings", "method": {"name": "r²SCAN", "program": "dft", "known_error": "In our tests on 74 crystals, 83 quadrupole couplings of various elements lay typically 10% from the measured ones, and within 25% four times in five, though small ones can be far off."}, "notes": ["The gradients are for atoms at rest. Vzz is the tensor's principal value of largest size. A coupling is the size of eQVzz/h, for the isotope's tabulated quadrupole moment Q (Stone, IAEA, INDC(NDS)-0833, 2021). A site's number counts its element's sites in the structure's order.", "Spin–orbit coupling is left out, which can move the gradients at and beside Ta. In our tests it moved some heavy elements' by next to nothing, and Bi's in Bi₂Se₃ by over half."], "caution": "The crystal's structure or ground state is in some doubt; see the notes after the results.", "values": {"sites": {"Ta1": {"Vzz_1e21_V_per_m2": -5.0, "asymmetry": 0.0, "Vzz_axis": "along c", "isotope": "181Ta", "quadrupole_coupling_size_MHz": 383, "highest_NQR_line_MHz": 82.2}, "Ta2": {"Vzz_1e21_V_per_m2": -3.08, "asymmetry": 0.0, "Vzz_axis": "along c", "isotope": "181Ta", "quadrupole_coupling_size_MHz": 236, "highest_NQR_line_MHz": 50.5}, "Ta3": {"Vzz_1e21_V_per_m2": -11.8, "asymmetry": 0.0, "Vzz_axis": "along c", "isotope": "181Ta", "quadrupole_coupling_size_MHz": 905, "highest_NQR_line_MHz": 194}, "Ta4": {"Vzz_1e21_V_per_m2": -8.35, "asymmetry": 0.0, "Vzz_axis": "along c", "isotope": "181Ta", "quadrupole_coupling_size_MHz": 640, "highest_NQR_line_MHz": 137}, "Ta5": {"Vzz_1e21_V_per_m2": -6.44, "asymmetry": 0.0, "Vzz_axis": "along c", "isotope": "181Ta", "quadrupole_coupling_size_MHz": 493, "highest_NQR_line_MHz": 106}, "Ta6": {"Vzz_1e21_V_per_m2": -2.68, "asymmetry": 0.0, "Vzz_axis": "along c", "isotope": "181Ta", "quadrupole_coupling_size_MHz": 206, "highest_NQR_line_MHz": 44.0}, "C1": {"Vzz_1e21_V_per_m2": 0.16, "asymmetry": 0.0}, "C2": {"Vzz_1e21_V_per_m2": -0.35, "asymmetry": 0.0}, "C3": {"Vzz_1e21_V_per_m2": 0.13, "asymmetry": 0.0}, "C4": {"Vzz_1e21_V_per_m2": 0.2, "asymmetry": 0.0}}}, "structure": {"cell": {"a": 3.126, "c": 30.157}, "sites": [["Ta", "2c", 0, 0, 0.1235], ["Ta", "2c", 0, 0, 0.2882], ["Ta", "2d", "1/3", "2/3", 0.0417], ["Ta", "2d", "1/3", "2/3", 0.2055], ["Ta", "2d", "1/3", "2/3", 0.459], ["Ta", "2d", "1/3", "2/3", 0.6235], ["C", "2c", 0, 0, 0.4191], ["C", "2d", "1/3", "2/3", 0.3323], ["C", "2d", "1/3", "2/3", 0.7544], ["C", "2d", "1/3", "2/3", 0.9165]], "relaxed_in": "r²SCAN", "starting_structure": "a calculated one from the Materials Project"}, "ground_state": {"method": "r²SCAN", "program": "dft", "energy_above_hull_meV_per_atom": 24, "magnetic_order": "none"}, "notes_on_the_results": {"notes": ["By Löwdin's projections, Ta3's d orbitals hold 3.91 electrons, and dxy + dx²−y² − (dxz + dyz)/2 − dz² is −0.12, with z along the axis of Vzz; Ta4's d orbitals hold 3.91 electrons, and dxy + dx²−y² − (dxz + dyz)/2 − dz² is −0.09, with z along the axis of Vzz; Ta5's d orbitals hold 3.90 electrons, and dxy + dx²−y² − (dxz + dyz)/2 − dz² is −0.07, with z along the axis of Vzz. These counts move charge from anions to cations, so they compare only between sites with like neighbours, and to about 0.03 electron. A positive imbalance makes Vzz more positive, but uneven p orbitals, which aren't counted, often outweigh it.", "At C1, C2, C3 and C4, a coarser mesh of k-points may change the gradient by up to a quarter, or by 0.04 × 10²¹ V/m² where it is small.", "The remaining notes are on the crystal's structure and ground state.", "Another structure of this formula, one from Alexandria in space group R-3m, lies 20 meV per atom below the crystal."]}, "run_times": {"this_property": ["r²SCAN single point with electric field gradients, 2 runs (20 atoms): 12 s (441 k-points) and 21 s (882 k-points) on 16 vCPUs (AMD EPYC).", "r²SCAN single point (20 atoms, 441 k-points): 20 s on 16 vCPUs (AMD EPYC).", "Together these used 14 vCPU-minutes."]}}